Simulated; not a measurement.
{"formula": "MgNb3Se6", "space_group": "P6_322", "property": "relaxed structure and formation energy", "method": {"name": "r²SCAN", "program": "dft", "known_error": "On compounds other than oxides and halides in our tests, it missed measured formation enthalpies by 0.06 eV per atom and volumes by 1.6% on average. Its competing phases and elements may have used any of our builds. Put on one zero, their energies agreed within 0.13 meV per atom in nine of ten, but about one magnetic run in fifty ended in another state."}, "notes": ["A learned potential took the relaxation's first steps, and DFT finished it. No distortion of lower symmetry was looked for, except any that an order of spins or orbitals brings, so the crystal may be unstable against one.", "The hull is built from a list of measured and predicted phases of these elements, in the same method. Most of those were relaxed by a learned potential and then loosely by DFT, which in a few left the potential's cell as it was.", "In our tests the cohesive energies of 22 transition metals missed by 0.4 eV per atom on average, and a compound carries its elements' errors in proportion.", "The states at the Fermi level are averaged over about 0.1 eV.", "A label such as Nb1 counts that element's sites, in the structure's order.", "The formation energy is relative to hcp Mg, bcc Nb and trigonal Se.", "Our list of phases has no other structure of this formula, so none was compared."], "structure": {"cell": {"a": 6.068, "c": 13.485}, "sites": [["Mg", "2c", "1/3", "2/3", 0.25], ["Nb", "2a", 0, 0, 0], ["Nb", "4f", "1/3", "2/3", 0.5003], ["Se", "12i", 0.0043, 0.3333, 0.8772]], "relaxed_in": "r²SCAN", "before_relaxation": {"source": "a guess, made by putting other elements into another crystal's structure, and relaxing or resizing it with learned potentials", "space_group": "P6_322", "cell": {"a": 6.089, "c": 13.506}, "sites": [["Mg", "2c", "1/3", "2/3", 0.25], ["Nb", "2a", 0, 0, 0], ["Nb", "4f", "1/3", "2/3", 0.5022], ["Se", "12i", 0.0005, 0.332, 0.8773]]}}, "values": {"formation_energy_eV_per_atom": -1.14, "energy_above_hull_meV_per_atom": 0, "cohesive_energy_eV_per_atom": 4.76, "band_gap_eV": 0.0, "states_at_fermi_level_per_eV_per_atom": 0.37, "unenhanced_sommerfeld_coefficient_mJ_per_K2_per_mol_of_atoms": 0.88, "density_g_per_cm3": 6.0, "volume_Å3_per_atom": 21.5, "magnetic_order": "none", "dimensions_of_bonding": 3, "is_polar": false, "nearest_neighbours_Å": {"Nb–Se": 2.6, "Mg–Se": 2.67}, "neighbours": {"Mg": "6 Se at 2.67 Å [MgSe₆ octahedron, angles 83 to 97°]", "Nb1": "6 Se at 2.60 Å and 6 Nb at 3.50 Å [NbSe₆ trigonal prism]", "Nb2": "6 Se (3 at 2.60 and 3 at 2.64 Å), 1 Mg at 3.37 Å and 6 Nb at 3.50 Å [NbSe₆ trigonal prism]", "Se": "3 Nb (2 at 2.60 and 1 at 2.64 Å) and 1 Mg at 2.67 Å"}, "lowest_mixture_of_other_formulas": [{"formula": "Nb5Se8", "space_group": "P6_3/mmc", "share_of_atoms": 0.65, "formation_energy_eV_per_atom": -1.043, "structure_is_by_analogy": true}, {"formula": "MgSe", "space_group": "P6_3mc", "share_of_atoms": 0.2, "formation_energy_eV_per_atom": -1.473, "structure_is_from": "the Materials Project"}, {"formula": "NbSe2", "space_group": "P6_3/mmc", "share_of_atoms": 0.15, "formation_energy_eV_per_atom": -1.006, "structure_is_from": "the Materials Project"}], "energy_above_that_mixture_meV_per_atom": -17}, "notes_on_the_results": {"notes": ["Through its 6 Se, Mg shares faces with 2 Nb, and corners with 12 Nb. Through its 6 Se, Nb1 shares edges with 6 Nb, and corners with 6 Mg. Through its 6 Se, Nb2 shares a face with 1 Mg, edges with 6 Nb, and corners with 3 Mg.", "The MgSe in the mixture lies 11 meV per atom below a measured form, which is in space group Fm-3m (COD 9008673).", "The relaxed crystal is itself among the listed phases, one built by analogy with a form of MnNb₃Se₆.", "No lower state came from starting with parallel or opposed spins."]}, "run_times": {"relaxation_and_ground_state": ["The learned potential PET-MAD, first guess at the structure, which DFT may not use (20 atoms): 14 s on 4 vCPUs (AMD EPYC).", "r²SCAN single point, 2 runs (20 atoms): 22 s (108 k-points, light settings) and 27 s (32 k-points, spin-polarised) on 4 vCPUs (AMD EPYC).", "r²SCAN single point, 9 runs (20 atoms): from 13 s to 19 s (both of those: 108 k-points, spin-polarised, light settings) on 16 vCPUs, summing to 2.3 min.", "r²SCAN relaxation (20 atoms, 108 k-points, 6 steps): 17 s on 16 vCPUs (AMD EPYC).", "r²SCAN single point with band energies (20 atoms, 147 k-points, bands at 72 k-points): 25 s on 16 vCPUs (AMD EPYC).", "Together these used 52 vCPU-minutes."]}}